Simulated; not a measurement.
{"formula": "WSe2", "space_group": "P6_3/mmc", "property": "a first look at the phonon spectrum and its stability", "method": {"name": "harmonic phonons in a learned potential, starting from the crystal as relaxed in r²SCAN+rVV10", "program": "the learned potential PET-OMAD", "settings": {"potential": "PET-OMAD"}, "run_in": "PET-OMAD", "by_quantity": ["standard entropy: PET-OMAD, harmonic, on a structure that the potential relaxed and DFT didn't, at 298 K", "heat capacity: PET-OMAD, harmonic, at constant volume, on a structure that the potential relaxed and DFT didn't, at 298 K", "highest phonon at Γ without LO–TO splitting: PET-OMAD, harmonic, on a structure that the potential relaxed and DFT didn't"], "in_general": "The potential, and not DFT, relaxes the crystal. Force constants come from moving each atom in a supercell. A potential has no electric fields or spins, so the LO–TO splitting is missing. In PET-MAD, 14 of 217 non-magnetic crystals known at room temperature have imaginary modes, and nine in ten of the stable ones' entropies lie within 8% of measured ones (CRC Handbook; Robie and Hemingway, 1995). The potential gives the forces, and no DFT is run. Our own scripts relax the crystal, and find the force constants and frequencies at the calculated wavevectors. phonopy interpolates, and the scripts sum over its modes.", "caveats": ["The potential has no electric fields, so a polar insulator's LO–TO splitting is missing, and the top of its spectrum may be too low. PET-OMAD learned no dispersion forces, so the low modes that move whole layers, chains or molecules are unsure."]}, "notes": ["Harmonic phonons in the learned potential PET-OMAD, which learned PBEsol, from moving each atom in a supercell at least 13 Å across. The potential itself relaxed the crystal, to 20.62 Å³ per atom, and every value here is for that structure, which DFT didn't relax. The potential has no electric fields, so a polar insulator's LO–TO splitting is missing, and the top of its spectrum may be too low. PET-OMAD learned no dispersion forces, so the low modes that move whole layers, chains or molecules are unsure.", "Dispersion: every mode's frequency in cm⁻¹ along three lines from Γ, in the reciprocal axes of the conventional cell, up to the wave that doubles the primitive cell. A point with * is interpolated."], "structure": {"cell": {"a": 3.3, "c": 13.149}, "sites": [["W", "2c", "1/3", "2/3", 0.25], ["Se", "4f", "1/3", "2/3", 0.6233]], "relaxed_in": "r²SCAN+rVV10", "starting_structure": "a measured one from the Crystallography Open Database"}, "values": {"has_no_imaginary_phonon_by_a_learned_potential": true, "lowest_optical_phonon_at_Γ_(negative_if_imaginary)_by_a_learned_potential_in_cm⁻¹": 16, "highest_phonon_at_Γ_without_the_LO_shift_by_a_learned_potential_in_cm⁻¹": 304, "lowest_phonon_among_the_waves_that_double_the_cell_(negative_if_imaginary)_by_a_learned_potential_in_cm⁻¹": 11, "most_imaginary_phonon_(negative_or_0_if_there_is_none)_by_a_learned_potential_in_cm⁻¹": 0, "top_of_the_phonon_spectrum_by_a_learned_potential_in_cm⁻¹": 304, "mean_phonon_frequency_by_a_learned_potential_in_cm⁻¹": 188, "ratio_of_the_lowest_phonon_gap's_upper_edge_to_its_lower_(1_if_there_is_no_gap)_by_a_learned_potential": 1.11, "zero-point_energy_by_a_learned_potential_in_meV_per_atom": 35.0, "vibrational_entropy_at_298_K_by_a_learned_potential_in_J/(K·mol_of_atoms)": 30.8, "harmonic_heat_capacity_at_298_K_by_a_learned_potential_in_J/(K·mol_of_atoms)": 23.1}, "notes_on_the_results": {"notes": ["Stability: no mode is imaginary at the wavevectors that were calculated, and the interpolation finds none between them, though it can miss a weak instability to a uniform strain.", "At Γ the optical modes are at 16 (×2), 27, 168 (×2), 169 (×2), 243 (×2), 243 (×2), 247, 248, 303 and 304 cm⁻¹. No mode elsewhere is higher.", "On the zone's boundary, where a wave doubles the cell, the lowest mode at each point is 11 cm⁻¹ at A, 99 cm⁻¹ at M and 100 cm⁻¹ at L. The softest has 54% of its kinetic energy on W and 46% on Se, and moves the atoms mostly perpendicular to c.", "Branches, with each element's share of their kinetic energy: 6 from 0 to 151 cm⁻¹ (56% W, 44% Se); 12 from 168 to 304 cm⁻¹ (78% Se, 22% W). The gap between them is 17 cm⁻¹ wide, and the frequency of its upper edge is 1.11 times that of its lower edge.", "The mean frequency is 188 cm⁻¹. By element it is 169 for W and 198 for Se. At 298 K the root-mean-square displacement along one axis, averaged over all directions, is 0.074 Å for W and 0.082 Å for Se.", "The zero-point energy is 35.0 meV per atom, and the vibrational free energy, with it, is −12 meV per atom at 298 K, −138 at 600 K and −363 at 1000 K. At 298 K the entropy is 30.8 and the heat capacity at constant volume 23.1 J/(K·mol of atoms), which is 93% of 3R. These leave out anharmonicity, thermal expansion and any part of the electrons or spins.", "Along (ζ, 0, 0), ζ = 0: 0 (×3), 16 (×2), 27, 168 (×2), 169 (×2), 243 (×2), 243 (×2), 247, 248, 303, 304; ζ = 1/8*: 23, 29, 41, 44, 67, 68, 172, 173, 182, 183, 232, 233, 242, 243, 255, 256, 297, 298; ζ = 1/4: 63, 65, 74, 76, 112, 113, 180, 181, 204, 207, 221, 222, 241, 241, 261, 263, 282 (×2); ζ = 3/8*: 93, 95, 102, 105, 125, 127, 189, 190, 215, 218, 222, 223, 238, 238, 264, 265, 268, 268; ζ = 1/2: 99, 100, 120, 123, 124, 125, 192, 193, 213, 215, 227, 227, 236, 237, 264, 264 (×2), 265.", "Along (ζ, ζ, 0), ζ = 0: as above; ζ = 1/6*: 74, 76, 92, 93, 115, 116, 187, 188, 208, 212, 219, 220, 243, 243, 261, 262, 276, 276; ζ = 1/4: 110, 113, 113, 114, 132, 133, 203, 204, 214, 216, 216, 217, 245, 245, 258, 259, 260, 260; ζ = 1/3*: 112 (×2), 123 (×2), 150, 151, 210 (×2), 211 (×2), 215, 216, 247, 247, 254 (×2), 256 (×2); ζ = 1/2: 99, 100, 120, 123, 124, 125, 192, 193, 213, 215, 227, 227, 236, 237, 264, 264 (×2), 265.", "Along (0, 0, ζ), ζ = 0: as above; ζ = 1/8*: 3 (×2), 6, 16 (×2), 26, 168 (×2), 169 (×2), 243 (×2), 243 (×2), 247, 248, 303, 304; ζ = 1/4*: 6 (×2), 11, 15 (×2), 25, 168 (×2), 169 (×2), 243 (×2), 243 (×2), 247, 248, 304, 304; ζ = 3/8*: 9 (×2), 13 (×2), 16, 23, 168 (×2), 169 (×2), 243 (×2), 243 (×2), 247, 247, 304, 304; ζ = 1/2: 11 (×4), 20 (×2), 168 (×4), 243 (×4), 247 (×2), 304 (×2)."]}, "run_times": {"this_calculation": ["The learned potential PET-OMAD, relaxation, and finite-displacement phonons in a supercell (192 atoms, 36 displacements): 20 s on 4 vCPUs (Intel Xeon).", "phonopy, phonon spectrum and thermal properties from given force constants (6 atoms): 2 s on 4 vCPUs (Intel Xeon).", "phonopy, phonon dispersion from given force constants (6 atoms): 1 s on 4 vCPUs (Intel Xeon).", "Together these used 92 vCPU-seconds."]}}